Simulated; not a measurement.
{"formula": "ErFe6Ge6", "space_group": "P6/mmm", "property": "magnetic moments under pressure", "method": {"name": "r²SCAN, from cells of slightly less and more volume with the shape and atoms relaxed, at 0 K", "program": "our DFT code", "known_error": "In our tests of r²SCAN on three strongly magnetic metals, the net moment's fall with pressure was within 12% of the measured one in two of them, but three times too small in YFe₂, and in 29 crystals whose d ln m/d ln V was 1 or more, another meta-GGA found no magnetic order in half, and typically differed by a factor of two in the rest; none of those tests used our PAW files with 4f in the core."}, "notes": ["The remaining notes are on the crystal's structure and ground state.", "Er is calculated as trivalent, with its 4f electrons held in the core, so their moment and levels are left out. Its PAW file is pslibrary's, regenerated with an added f projector that was set by agreement with VASP.", "r²SCAN can give a metal moments that are too large, or that the real one lacks, and can choose the wrong order."], "values": {"log_moment_slope_with_log_volume": 0.87, "hydrostatic_bulk_modulus_GPa": 129}, "structure": {"cell": {"a": 5.111, "c": 8.145}, "sites": [["Er", "1a", 0, 0, 0], ["Fe", "6i", 0.5, 0, 0.25], ["Ge", "2c", "1/3", "2/3", 0], ["Ge", "2d", "1/3", "2/3", 0.5], ["Ge", "2e", 0, 0, 0.3454]], "relaxed_in": "r²SCAN", "starting_structure": "a calculated one from the Materials Project"}, "ground_state": {"method": "r²SCAN", "program": "our DFT code", "energy_above_hull_meV_per_atom": 0, "magnetic_order_without_4f_moments": "antiferromagnetic"}, "notes_on_the_results": {"notes": ["With 2% less and more volume (steps of 0.02 in ln V), and the shape and atoms relaxed, in the same magnetic order, the pressure changes by +2.70 and −2.45 GPa, which is a bulk modulus of 129 GPa. Each 1% of volume changes a by 0.37% and c by 0.26%.", "The integral of the spin density's size, which is 1.30 μB per atom, changes by −1.76% when squeezed and by +1.73% when stretched, so d ln m/d ln V is 0.87."]}, "run_times": {"this_property": ["Our DFT code, r²SCAN relaxation in a fixed cell, 5 runs (13 atoms, 600 k-points, spin-polarised): from 26 s (2 steps) to 40 s (3 steps) on 16 vCPUs (AMD EPYC), summing to 2.7 min."]}}